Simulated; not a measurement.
{"series": "Loss of X from MoCl4X as a radical, in the gas", "what_changes": "the ligand X", "about": "These values are gathered from the members' own records, and the series may have further members that aren't given here. A pair of members is compared in the methods that have both. The methods disagree on it if two put it in opposite orders, each by more than any stated margin, and it's otherwise too close to tell if one is within that margin. Signs are counted likewise. A percentage is null where the mean size is within the margin. Agreement between methods doesn't show that they're right.", "quantities": [{"quantity": "the reaction's enthalpy at 298 K, in kJ/mol", "methods_and_checks": ["Single points, in Gaussian bases, on PBE0-D3(BJ) structures, with shared vibrational and spin–orbit terms. CCSD(T) is in a triple-zeta basis, with MP2's correction to quadruple zeta. A member may never have been made. The check that follows covers only the members that are marked as within it. On 30 measured transition metals' bond enthalpies (nearly all to F, Cl or methyl, and none of them to Zr or Hf), ωB97M-V is off by a mean of 18 kJ/mol (4.8%), and passes the marks that were set beforehand."], "members": [{"member": "MoFCl4 (X = F)", "note": "It's within the check.", "ωB97M-V": 312.0, "PBE0-D3(BJ)": 314.2, "r²SCAN-D4": 348.8, "ωB97M(2)": 326.2, "CCSD(T)": 315.7}, {"member": "MoCl5 (X = Cl)", "note": "It's within the check.", "ωB97M-V": 165.0, "PBE0-D3(BJ)": 181.7, "r²SCAN-D4": 204.3, "ωB97M(2)": 185.4, "CCSD(T)": 174.6}, {"member": "MoCl4(NH2) (X = NH2, amido)", "ωB97M-V": 203.8, "PBE0-D3(BJ)": 210.3, "r²SCAN-D4": 219.9, "ωB97M(2)": 226.0, "CCSD(T)": 218.5}, {"member": "MoCl4(NMe2) (X = NMe2, dimethylamido)", "note": "ωB97M-V's reaction energy is 33 kJ/mol below CCSD(T)'s 203 (both electronic), so the main value is unsure.", "ωB97M-V": 158.4, "PBE0-D3(BJ)": 165.8, "r²SCAN-D4": 174.0, "ωB97M(2)": 193.7, "CCSD(T)": 191.7}, {"member": "MoCl4(OH) (X = OH, hydroxo)", "ωB97M-V": 232.9, "PBE0-D3(BJ)": 237.2, "r²SCAN-D4": 259.9, "ωB97M(2)": 255.3, "CCSD(T)": 246.0}, {"member": "MoCl4(OiPr) (X = OiPr, isopropoxo)", "note": "ωB97M-V's reaction energy is 25 kJ/mol below CCSD(T)'s 261 (both electronic), so the main value is unsure.", "ωB97M-V": 225.8, "PBE0-D3(BJ)": 226.2, "r²SCAN-D4": 240.6, "ωB97M(2)": 256.4, "CCSD(T)": 251.0}], "agreement": {"margin": 4.0, "all methods": {"on_each_member's_sign": {"agree": 6, "disagree": 0}, "on_each_pair's_order": {"agree": 13, "disagree": 2}}, "PBE0-D3(BJ) against ωB97M-V": {"on_each_member's_sign": {"agree": 6, "disagree": 0}, "on_each_pair's_order": {"agree": 15, "disagree": 0}, "mean_difference": 6.25, "mean_absolute_difference_as_percent_of_the_mean_size": 2.9, "mean_absolute_difference_in_changes_between_members_as_percent_of_their_mean_size": 10.0}, "r²SCAN-D4 against ωB97M-V": {"on_each_member's_sign": {"agree": 6, "disagree": 0}, "on_each_pair's_order": {"agree": 15, "disagree": 0}, "mean_difference": 24.9, "mean_absolute_difference_as_percent_of_the_mean_size": 11.5, "mean_absolute_difference_in_changes_between_members_as_percent_of_their_mean_size": 19.8}, "ωB97M(2) against ωB97M-V": {"on_each_member's_sign": {"agree": 6, "disagree": 0}, "on_each_pair's_order": {"agree": 13, "disagree": 1, "too_close_to_tell": 1}, "mean_difference": 24.2, "mean_absolute_difference_as_percent_of_the_mean_size": 11.2, "mean_absolute_difference_in_changes_between_members_as_percent_of_their_mean_size": 13.7}, "CCSD(T) against ωB97M-V": {"on_each_member's_sign": {"agree": 6, "disagree": 0}, "on_each_pair's_order": {"agree": 13, "disagree": 2}, "mean_difference": 16.6, "mean_absolute_difference_as_percent_of_the_mean_size": 7.7, "mean_absolute_difference_in_changes_between_members_as_percent_of_their_mean_size": 19.8}}}, {"quantity": "the length of the bond that breaks, in Å", "methods_and_checks": ["Relaxed in PBE0-D3(BJ), in the DFT code. On 33 measured gas-phase bond lengths, PBE0-D3(BJ) is off by a mean of 0.009 Å (0.5%), and passes the marks that were set beforehand."], "members": [{"member": "MoFCl4 (X = F)", "PBE0-D3(BJ)": 1.805}, {"member": "MoCl5 (X = Cl)", "PBE0-D3(BJ)": 2.291}, {"member": "MoCl4(NH2) (X = NH2, amido)", "PBE0-D3(BJ)": 1.869}, {"member": "MoCl4(NMe2) (X = NMe2, dimethylamido)", "PBE0-D3(BJ)": 1.85}, {"member": "MoCl4(OH) (X = OH, hydroxo)", "PBE0-D3(BJ)": 1.846}, {"member": "MoCl4(OiPr) (X = OiPr, isopropoxo)", "PBE0-D3(BJ)": 1.767}]}]}